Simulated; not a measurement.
{"formula": "FeRhNbO6", "space_group": "P4_2nm", "property": "band gap and magnetic moments under pressure", "method": {"name": "r²SCAN+U (U = 2.5 eV on Fe), from cells of slightly less and more volume with the shape and atoms relaxed, at 0 K", "program": "dft", "known_error": "In our tests of r²SCAN on nine mostly stiff crystals without moments, the gap's dE/d ln V was on average 1.0 eV from the measured one and its dE/dP 7 meV per GPa, though a soft crystal's error per GPa can be many times that, and those tests say nothing of a magnet's slopes."}, "notes": ["The remaining notes are on the crystal's structure and ground state.", "r²SCAN+U can choose the wrong magnetic order, or give one to a crystal that really has none."], "caution": "Some of these results are doubtful; see the notes after them.", "values": {"gap_slope_with_pressure_meV_per_GPa": -3.0, "gap_slope_with_log_volume_eV": 0.67, "least_direct_gap_slope_with_log_volume_eV": 0.68, "log_moment_slope_with_log_volume": 0.25, "hydrostatic_bulk_modulus_GPa": 226}, "structure": {"cell": {"a": 4.637, "c": 9.157}, "sites": [["Fe", "2a", 0, 0, 0], ["Rh", "2a", 0, 0, 0.3327], ["Nb", "2a", 0, 0, 0.6627], ["O", "4c", 0.1971, 0.1971, 0.1688], ["O", "4c", 0.1974, 0.1974, 0.502], ["O", "4c", 0.201, 0.201, 0.8291]], "relaxed_in": "r²SCAN+U (U = 2.5 eV on Fe)", "starting_structure": "a calculated one from the Alexandria database"}, "ground_state": {"method": "r²SCAN+U", "program": "dft", "energy_above_hull_meV_per_atom": 88, "band_gap_eV": 0.08, "magnetic_order": "antiferromagnetic", "kind_of_order_is_decided_in_this_method": false}, "notes_on_the_results": {"notes": ["With 1% less and more volume (steps of 0.01 in ln V), and the shape and atoms relaxed, in the same magnetic order, the pressure changes by +2.32 and −2.21 GPa, which is a bulk modulus of 226 GPa. Each 1% of volume changes a by 0.37% and c by 0.25%.", "The r²SCAN+U gap changes by −7 meV when squeezed and by +6 meV when stretched, so dE/d ln V is 0.67 eV and dE/dP is −3.0 meV per GPa.", "The least direct gap changes by −7 meV when squeezed and by +6 meV when stretched, so its dE/d ln V is 0.68 eV and its dE/dP is −3.0 meV per GPa.", "The integral of the spin density's size, which is 0.61 μB per atom, changes by −0.25% when squeezed and by +0.24% when stretched, so d ln m/d ln V is 0.25.", "Its elastic constants didn't settle whether the structure is mechanically stable, and these results are for it with its symmetry kept.", "A slope of under 1 eV in the volume is within the method's error, so even its sign is unsure.", "The remaining notes are on the crystal's structure and ground state.", "The magnetic order is undecided, since the lowest states are too close to rank with confidence.", "The crystal has moments on Rh, which has no U, and in our tests on such compounds so narrow a gap in r²SCAN+U was typically a seventh of HSE06's.", "The ground state leaves out spin–orbit coupling, which is strong on Rh, and can change or remove the moments, and with them the order and any gap."]}, "run_times": {"this_property": ["r²SCAN+U relaxation in a fixed cell, 5 runs (36 atoms, 243 k-points, spin-polarised): from 52 s (1 step) to 1.7 min (5 steps) on 16 vCPUs (AMD EPYC), summing to 6.2 min.", "r²SCAN+U single point with band energies, 3 runs (36 atoms, 243 k-points, spin-polarised): from 64 s (bands at 38 k-points) to 80 s (bands at 69 k-points) on 16 vCPUs (AMD EPYC), summing to 3.5 min.", "Together these used 2.6 vCPU-hours."]}}